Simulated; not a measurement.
{"formula": "ScCu2Ga", "space_group": "Fm-3m", "property": "vacancy", "of": {"defect": "Ga vacancy", "ends_as": "Cu on Ga's site beside a vacancy of Cu", "charge": 0}, "method": {"name": "r²SCAN supercell, relaxed in a fixed cell", "program": "dft", "known_error": "In 25 pure metals the vacancy's energy was 0.3 eV from the measured one on average and up to 1.1 eV off; no alloy or metallic compound was checked, and of magnetic compounds only two oxides, whose O vacancies were 0.3 and 0.9 eV too high."}, "notes": ["It is in a supercell of 64 atoms that repeats every 10.6 Å.", "In the compound the chemical potential of Ga is at most its element's, and wherever it is lower, the vacancy costs less by as much."], "caution": "Some of these results are doubtful; see the notes after them.", "structure": {"cell": {"a": 6.132}, "sites": [["Sc", "4a", 0, 0, 0], ["Cu", "8c", 0.25, 0.25, 0.25], ["Ga", "4b", 0.5, 0.5, 0.5]], "relaxed_in": "r²SCAN", "starting_structure": "a measured one from the Crystallography Open Database"}, "values": {"formation_energy_with_its_atom_put_in_its_element_eV": 1.3, "the_same_with_no_atom_moved_eV": 3.26, "element_as": "α-Ga (space group Cmce)", "change_of_net_moment_muB": 0.0}, "ground_state": {"method": "r²SCAN", "program": "dft", "energy_above_hull_meV_per_atom": 21, "magnetic_order": "none"}, "notes_on_the_results": {"notes": ["The energy with no atom moved is rough, since it adds the gain by relaxing as found on the relaxation's coarser k-points.", "Relaxing moves the nearest atoms: 8 Cu by between 2.52 Å inwards and 0.34 Å outwards; 6 Sc by 0.04 to 0.15 Å inwards. One Cu atom moves into the empty site and leaves its own, so the defect is an antisite beside a vacancy of Cu. The distances that shorten by 0.4 Å or more, to under 3.6 Å, are 3 Cu–Sc from 5.08 to 2.95 Å, 3 Cu–Cu from 4.34 to 2.58 Å and 1 Cu–Cu from 5.31 to 2.86 Å.", "The final run's finer k-points raised the vacancy's energy by 0.14 eV, which is included. A learned potential (PET-OMat) gave DFT its first guess. It also pushed the atoms around this vacancy to look for other minima, and the lowest that it reached in that way led DFT to the form that counts. Such a search can miss a still lower one. Also relaxed: the same site from the undistorted crystal, 1.80 eV higher (its largest move is Cu's 0.18 Å). That comparison is only on the relaxation's coarser k-points."]}, "run_times": {"this_property": ["The learned potential PET-OMat, relaxations of a supercell with a vacancy (63 atoms, 1 defect position): 48 s on 16 vCPUs (AMD EPYC).", "r²SCAN relaxation in a fixed cell, 3 runs (3×3×3 k-mesh): from 25 s (63 atoms, 6 steps) to 47 s (63 atoms, 5 steps) on 16 vCPUs (AMD EPYC), summing to 1.9 min.", "r²SCAN single point, 6 runs (63 atoms): from 23 s (3×3×3 k-mesh) to 4.6 min (6×6×6 k-mesh) on 16 vCPUs, summing to 8.0 min.", "r²SCAN single point, 2 runs (4 atoms): 3 s (432 k-points) and 7 s (3,456 k-points) on 4 vCPUs.", "Together these used 2.9 vCPU-hours.", "Its runs, timed or not, include those on the perfect crystal, but not any shared ones behind its element's energy."]}}